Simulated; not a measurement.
{"formula": "Ca2CuO2Cl2", "space_group": "I4/mmm", "property": "refractive index and optical absorption", "method": {"name": "r²SCAN by independent particles, moved to HSE06's gap, without excitons, local fields, phonons or spin–orbit coupling", "program": "dft", "known_error": "We have no test on magnets, and in our tests on 54 other crystals with direct gaps over 1.2 eV, it missed the refractive index measured below the gap by 3% on average."}, "notes": ["The onsets share the error of HSE06's gap. In our tests on nine magnetic oxides of copper, HSE06's gap was always wider than the measured one, by 1.4 eV on average.", "The remaining notes are on the crystal's structure and ground state.", "r²SCAN can choose the wrong magnetic order, or give one to a crystal that really has none."], "caution": "Some of these results are doubtful; see the notes after them.", "structure": {"cell": {"a": 3.843, "c": 15.279}, "sites": [["Ca", "4e", 0, 0, 0.3978], ["Cu", "2a", 0, 0, 0], ["O", "4c", 0, 0.5, 0], ["Cl", "4e", 0, 0, 0.1804]], "relaxed_in": "r²SCAN", "starting_structure": "a measured one from the Crystallography Open Database"}, "values": {"refractive_index_at_long_wavelengths": 1.96, "electronic_permittivity": 3.85, "refractive_index_at_589_nm": 2.04, "refractive_index_at_589_nm_by_polarisation": {"across c": 2.14, "along c": 1.82}, "birefringence_at_long_wavelengths": 0.236, "birefringence_at_589_nm": 0.316, "abbe_number": 15, "onset_of_direct_absorption_at_1_per_μm_eV": 3.74, "onset_above_band_gap_eV": 0.69, "onset_of_direct_absorption_at_10_per_μm_eV": 3.82, "direct_absorption_at_589_nm_per_μm": 0, "efficiency_of_an_ideal_solar_cell_0.5_μm_thick_by_direct_absorption_percent": 0.3}, "measured": ["The measured optical gap is 2.1 eV, for light polarised in the basal plane, the peak of the charge-transfer absorption, not its onset, at room temperature, from optical reflectivity, on a single crystal, taken here to be of the form with space group I4/mmm (Waku et al., arXiv:cond-mat/0408423, 2004).", "A measured optical gap includes the effect of vibrations, which usually narrow it, by as much as 1 eV in the widest gaps. The exciton's binding lowers it too, and only some calculations include that. It can lie above a calculated one where the gap is indirect or forbidden, or where it is read from a Tauc plot, which depends on the kind of transition that is assumed."], "ground_state": {"method": "r²SCAN", "program": "dft", "energy_above_hull_meV_per_atom": 0, "magnetic_order": "antiferromagnetic"}, "notes_on_the_results": {"notes": ["Every transition is moved up by 2.50 eV, which makes the least direct gap 3.74 eV, as in HSE06. The band gap in HSE06 is 3.05 eV, and without phonons nothing is absorbed between the two.", "The transition across r²SCAN's least direct gap is forbidden or nearly so: its Kane energy 2|p|²/m is under 0.01 eV. No transition at that point up to 3.0 eV higher has a mean Kane energy of 1 eV. But absorption is strong just above that gap, so the transition across the least direct gap doesn't describe the edge.", "Some polarisation reaches 1 per μm at 3.74 eV, and at 5.44 eV all of them do, a spread of 1.70 eV. By axis, it is first reached at 3.74 eV across c and 5.44 eV along c.", "Up to 11 eV, the mean ε₂, smoothed, has peaks of 8.2 at 4.0 eV, 2.0 at 4.9 eV, 0.73 at 6.3 eV and 5.5 at 10.5 eV.", "Sunlight (AM1.5G) offers 1.6 mA/cm² above the band gap of 3.05 eV, of which a film 500 nm thick on a mirror, with no reflection at its front, absorbs 0.1 by direct transitions. With only the radiative loss of a perfect absorber with that gap, a film's efficiency would be 0.3%. With so indirect a gap a real film also absorbs with a phonon's help, as silicon does, and could be far more efficient. That is as uncertain as the absorption near the edge.", "The shift exceeds the gap that it corrects, so the strength of the absorption near the edge is uncertain. Where that absorption is strong, the index is uncertain too, even at long wavelengths. In a magnet one shift for all transitions is crude, and those within an ion's own shell, which colour many such crystals, are missing.", "The remaining notes are on the crystal's structure and ground state.", "Without a U, the gap in r²SCAN of a compound with moments on an open d shell can be several times too narrow."]}, "run_times": {"this_property": ["HSE06 single point with band energies (14 atoms, 36 k-points, bands at 6 k-points, spin-polarised): 27 s on 16 vCPUs (AMD EPYC).", "r²SCAN single point with independent-particle optics, 2 runs (14 atoms, 200 k-points, spin-polarised): 17 s (1 k-point for the optics, 39 empty bands) and 6.8 min (67 empty bands) on 16 vCPUs (AMD EPYC).", "Together these used 2.0 vCPU-hours."]}}